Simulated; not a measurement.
{"formula": "CrF4", "space_group": "C2/c", "property": "electronic permittivity and Born charges", "method": {"name": "HSE06 perturbation theory, with the ions held, on the structure from r²SCAN+U+rVV10 (U = 1 eV on Cr), in its magnetic order", "program": "dft", "known_error": "In our tests of HSE06 on 15 magnetic insulators, beside four in which it gave no value or didn't finish, the electronic permittivity was typically 6% from the measured one, and no crystal's mean error was much over 10%, except in two compounds of Eu, whose values were 20 and 51% too high, but no tested crystal was made of layers or chains."}, "notes": ["The indices and the reflectance, at normal incidence, hold well below the gap and above the vibrations, and the polarisability is by Clausius and Mossotti's relation. A single permittivity is a mean over directions, and the single index and the reflectance follow from the mean electronic permittivity. The principal indices are listed lowest first, and the birefringence is their spread.", "Tensors have x along a and y in the plane of a and b, and a Born tensor is that of the atom at its site's listed position, with a row for each direction of the field. An element's sites are numbered in the structure's order.", "The structure's stability wasn't tested in HSE06.", "The remaining notes are on the crystal's structure and ground state.", "In our tests on five chlorides and bromides, the gap in r²SCAN with a U was up to 1.5 eV too narrow. We have tested no fluoride, whose gap may be several eV too narrow.", "r²SCAN+U+rVV10 can choose the wrong magnetic order, or give one to a crystal that really has none."], "caution": "Some of these results are doubtful; see the notes after them.", "values": {"electronic_permittivity": 2.69, "refractive_index": 1.64, "principal_refractive_indices": [1.619, 1.642, 1.664], "birefringence": 0.045, "reflectance_below_the_gap": 0.059, "electronic_polarisability_Å3_per_formula_unit": 5.03, "electronic_permittivity_tensor": [[2.75, 0, 0.05], [0, 2.69, 0], [0.05, 0, 2.64]], "born_charges_e": [{"site": "Cr1", "mean": 4.16, "tensor": [[4.25, 0.37, 0.12], [-0.16, 3.98, 0.39], [0.08, -0.25, 4.25]]}, {"site": "Cr2", "mean": 4.18, "tensor": [[4.16, -0.12, 0.03], [0.38, 4.11, -0.48], [0.07, 0.31, 4.25]]}, {"site": "F1", "mean": -1.13, "tensor": [[-0.46, 0, 0.38], [0, -0.54, 0], [0.41, 0, -2.4]]}, {"site": "F2", "mean": -1.27, "tensor": [[-0.55, 0, 0.54], [0, -0.57, 0], [0.56, 0, -2.68]]}, {"site": "F3", "mean": -0.86, "tensor": [[-0.75, 0.49, -0.26], [0.49, -1.2, 0.4], [-0.22, 0.32, -0.62]]}, {"site": "F4", "mean": -1.26, "tensor": [[-1.58, -0.91, -0.29], [-0.9, -1.51, -0.34], [-0.31, -0.4, -0.69]]}, {"site": "F5", "mean": -1.33, "tensor": [[-1.71, -1.04, -0.3], [-1.04, -1.59, -0.35], [-0.28, -0.31, -0.68]]}, {"site": "F6", "mean": -0.8, "tensor": [[-1.38, 0.36, -0.07], [0.43, -0.61, 0.02], [-0.08, 0.04, -0.42]]}, {"site": "F7", "mean": -1.2, "tensor": [[-0.57, 0, 0.46], [-0.01, -0.51, 0.05], [0.45, 0.04, -2.52]]}, {"site": "F8", "mean": -0.87, "tensor": [[-1.31, 0.6, 0.01], [0.63, -0.87, -0.04], [-0.01, 0.03, -0.42]]}, {"site": "F9", "mean": -0.82, "tensor": [[-0.6, 0.38, -0.17], [0.33, -1.25, 0.42], [-0.17, 0.36, -0.62]]}]}, "structure": {"cell": {"a": 14.182, "b": 9.485, "c": 7.118, "beta": 102.51}, "sites": [["Cr", "8f", 0.0028, 0.2398, 0.4971], ["Cr", "8f", 0.1913, 0.4978, 0.6156], ["F", "4e", 0, 0.3174, 0.25], ["F", "4e", 0, 0.8222, 0.25], ["F", "8f", 0.0664, 0.1008, 0.103], ["F", "8f", 0.0669, 0.4106, 0.6058], ["F", "8f", 0.109, 0.3503, -0.0011], ["F", "8f", 0.1143, 0.1683, 0.5101], ["F", "8f", 0.1855, 0.4298, 0.3617], ["F", "8f", 0.2098, 0.0976, 0.8906], ["F", "8f", 0.2443, 0.346, 0.7133]], "relaxed_in": "r²SCAN+U+rVV10 (U = 1 eV on Cr)", "starting_structure": "a measured one from the Crystallography Open Database"}, "ground_state": {"method": "r²SCAN+U+rVV10", "program": "dft", "energy_above_hull_meV_per_atom": 0, "magnetic_order": "antiferromagnetic"}, "notes_on_the_results": {"notes": ["Where the gap without exact exchange is narrow or closed, as it is here, HSE06's electronic permittivity can be far off.", "The remaining notes are on the crystal's structure and ground state.", "Its volume ends 6% smaller than in the measured structure from which it began. The calculation leaves out thermal and zero-point expansion."]}, "run_times": {"this_property": ["HSE06 single point (40 atoms, 24 k-points, spin-polarised): 23 min on 16 vCPUs (AMD EPYC).", "HSE06 DFPT permittivity and Born charges with their ground state (40 atoms, 24 k-points, further k-points of its own for the field's response, spin-polarised): 25 min on 32 vCPUs (AMD EPYC).", "Together these used 20 vCPU-hours."]}}